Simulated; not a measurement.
{"formula": "SrBiO2Cl", "space_group": "Cmcm", "property": "relaxed structure and formation energy", "method": {"name": "r²SCAN", "program": "dft", "known_error": "On oxides and halides in our tests, it missed measured formation enthalpies by 0.07 eV per atom and volumes by 1% on average. Its competing phases and elements may have used one too. Put on one zero, their energies agreed within 0.13 meV per atom in nine of ten, but about one magnetic run in fifty ended in another state."}, "notes": ["A learned potential took the relaxation's first steps, and DFT finished it. No distortion of lower symmetry was looked for, except any that an order of spins or orbitals brings, so the crystal may be unstable against one.", "The values with spin–orbit coupling rest on a further run, with no atom moved. All the others leave it out. In our tests on four compounds of Pb, formation energies lay 0.12 eV per atom below measured enthalpies on average without the coupling, and 0.03 below with it.", "The hull is built from a list of measured and predicted phases of these elements, in the same method. Most of those were relaxed by a learned potential and then loosely by DFT, which in a few left the potential's cell as it was.", "Without spin–orbit coupling, which lowers free atoms of Tl, Pb, Bi and Po, the cohesive energy is too high.", "With spin–orbit coupling a gap in r²SCAN is usually too narrow, so it needn't be nearer the real one than the gap without."], "values": {"formation_energy_eV_per_atom": -2.233, "energy_above_hull_meV_per_atom": 0, "cohesive_energy_eV_per_atom": 4.44, "band_gap_eV": 3.87, "gap_is_direct": false, "least_direct_gap_eV": 3.98, "density_g_per_cm3": 6.03, "volume_Å3_per_atom": 20.05, "magnetic_order": "none", "formation_energy_with_spin_orbit_eV_per_atom": -2.153, "band_gap_with_spin_orbit_eV": 3.58, "least_direct_gap_with_spin_orbit_eV": 3.64, "dimensions_of_bonding": 3, "is_polar": false, "nearest_neighbours_Å": {"Bi–O": 2.19, "Sr–O": 2.49, "Sr–Cl": 3.27}, "neighbours": {"Sr": "4 O at 2.49 Å and 4 Cl (2 at 3.27 and 2 at 3.40 Å) [SrO₄Cl₄ square antiprism]", "Bi": "4 O at 2.19 Å [BiO₄, all to one side, with angles of 75, 80 and 125°]", "O": "2 Bi at 2.19 Å (105° apart) and 2 Sr at 2.49 Å", "Cl": "4 Sr (2 at 3.27 and 2 at 3.40 Å)"}, "shortest_distances_of_other_pairs_Å": {"Bi–Bi": 3.47, "Sr–Bi": 3.73, "Sr–Sr": 3.92}, "lowest_mixture_of_other_formulas": [{"formula": "Sr3BiO3Cl3", "space_group": "Pnma", "share_of_atoms": 0.557, "formation_energy_eV_per_atom": -2.627, "structure_is_from": "the Materials Project"}, {"formula": "SrBi2O4", "space_group": "C2/m", "share_of_atoms": 0.23, "formation_energy_eV_per_atom": -1.855, "structure_is_from": "the Materials Project"}, {"formula": "Bi24O31Cl10", "space_group": "P2/c", "share_of_atoms": 0.213, "formation_energy_eV_per_atom": -1.369, "structure_is_from": "the Materials Project"}], "energy_above_that_mixture_meV_per_atom": -52}, "measured": ["Measured: band gap 3.5 eV (powder)."], "structure": {"cell": {"a": 5.734, "b": 12.461, "c": 5.612}, "sites": [["Sr", "4c", 0, 0.1096, 0.25], ["Bi", "4c", 0, 0.4182, 0.25], ["O", "8e", 0.267, 0, 0], ["Cl", "4c", 0, 0.7556, 0.25]], "relaxed_in": "r²SCAN", "before_relaxation": {"source": "a calculated one from the Materials Project", "space_group": "Cmcm", "cell": {"a": 5.793, "b": 12.718, "c": 5.681}, "sites": [["Sr", "4c", 0, 0.108, 0.25], ["Bi", "4c", 0, 0.4193, 0.25], ["O", "8e", 0.2646, 0, 0], ["Cl", "4c", 0, 0.7556, 0.25]]}}, "notes_on_the_results": {"notes": ["Through its 4 O and 4 Cl, Sr shares edges with 6 Sr and 2 Bi, and corners with 4 Sr and 4 Bi. Through its 4 O, Bi shares edges with 2 Sr and 2 Bi, and corners with 4 Sr.", "The formation energy is relative to fcc Sr (ferromagnetic in r²SCAN, unlike the real metal; the moments lower that metal by about 8 meV per Sr atom), rhombohedral Bi, O₂ molecules and Cl₂ molecules.", "Another structure of this formula, one from OQMD in space group P2_1/m, lies 6 meV per atom above the crystal.", "The relaxed crystal is itself among the listed phases, one from the Materials Project, and the Materials Project or the COD lists a sample in its space group.", "No moments survive from a start with parallel spins.", "The band gap is indirect, from the zone-boundary point k = (0.5, 0.5, 0) to the zone-boundary point k = (0, 1, 0). The least direct gap lies at a point near k = (0.41, 0.04, 0). Here k is in the reciprocal axes of the conventional cell.", "Without spin–orbit coupling, a wide gap in r²SCAN of an oxide of Bi is typically within about 10% of the measured edge of absorption."]}, "run_times": {"relaxation_and_ground_state": ["r²SCAN single point, 3 runs (10 atoms): from 5 s (36 k-points) to 12 s (200 k-points) on 4 vCPUs (AMD EPYC), summing to 26 s.", "r²SCAN relaxation (10 atoms, 48 k-points, 4 steps): 10 s on 4 vCPUs (AMD EPYC).", "r²SCAN single point with band energies, 2 runs (10 atoms, 48 k-points): 8 s (bands at 10 k-points) and 13 s (bands at 59 k-points) on 4 vCPUs (AMD EPYC).", "r²SCAN+SOC single point with band energies, 2 runs (10 atoms, 36 k-points): 9 s (bands at 11 k-points) and 10 s (with a search for the band edges over many further k-points) on 16 vCPUs (AMD EPYC).", "Together these used 8.9 vCPU-minutes."]}}